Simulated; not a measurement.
{"step": "Ru(C2H5)Cl(CO)3* → RuCl(CO)3* + C2H5*", "face": "RuAl(100)", "about": "Part of a network of reactions for the thermal atomic layer deposition of RuAl on itself. The slab was cut from the crystal at rev-vdW-DF2's lattice (a = 2.993 Å), and is 8.8 Å thick, with its lowest 57% of atoms held and Al outermost. In rev-vdW-DF2 it had the lowest surface energy of 8 endings of 5 low-index faces that aren't polar, each in its smallest cell, at chemical potentials midway between those of the film's equilibria with its two neighbouring solids. In rev-vdW-DF2's tests of this slab with Cl, CO and an adatom, a finer k-mesh than the energies' moved an energy of adsorption by up to 0.02 eV (0.9%), a wider cell (where the site was the same) by 0.02 eV (0.9%), and more held layers by 0.02 eV (1.2%), where the percentages are of those energies' mean size.", "method": "Plane-wave PAW DFT in our DFT code. rev-vdW-DF2 made the structures and vibrations, from starts that learned potentials proposed, and r²SCAN+rVV10, optB88-vdW and RPBE are single points on those structures. optB88-vdW is close kin to rev-vdW-DF2, so their agreement shows little, and RPBE has no dispersion, so it binds large fragments too weakly. A star marks what is adsorbed. Each fragment is alone in its cell on a clean face, where a film that grows is crowded and rough. Energies are electronic, with no zero-point energy unless they say so. The slab is Al72Ru54, with its lowest 72 atoms held, in a cell of 1.61 nm² by 27.5 Å, with a dipole correction. Its k-mesh is 2×2 shifted for structures and 3×3 for energies, which are extrapolated from a Gaussian smearing of 0.2 eV. Each energy had a search for lower electronic states. rev-vdW-DF2's also tested for a magnet, and the other methods have spin only where it found one. Wavenumbers are with the slab held still, so by the reduced mass the stretch of a bond to one of its atoms is too low, by up to about half where that atom is much the lighter. Reactants and products are each at their lowest found, and apart, from runs that aren't among those timed here. Atoms count as bonded within 1.22 times the sum of their covalent radii plus 0.1 Å, and hollows of different stacking aren't told apart.", "search": "The learned potential PET-MAD began 18 scans and 40 guesses with the bonds half made, and refined the lowest, which it also tried at 24 other places. Another learned potential climbed from 32 copies of the lowest tops. DFT tried 5 of the lowest paths, and a lower one may exist. Moves between sites and conformers are taken to be faster than the step. One calculator jumped between all these structures, which is the likely cause of any warning on its trajectory's energy.", "known_errors": ["Against 15 barriers of small molecules on Ru, Rh, Ir and NiAl, derived from measurements (three are those of functionals that match molecular beams, one of them RPBE), the mean absolute error was 0.41 eV (46% of the mean size) in rev-vdW-DF2, 0.50 (55%) in r²SCAN+rVV10, 0.35 (39%) in optB88-vdW and 0.16 (18%) in RPBE. On average rev-vdW-DF2 put the 7 from the gas 0.56 eV (77%) too low, the 5 splittings on the surface 0.29 eV (31%) too low and the 3 recombinations 0.28 eV (22%) too high. In rev-vdW-DF2, 29 differences between them of over 0.2 eV (0.87 on average) were 58% off, and 86% had the right sign. So rev-vdW-DF2 missed our pass mark (0.2 eV and 25%, with differences under 50% off and 85% right in sign). RPBE met it. Trends between faces are barely tested. No measured case had a halogen, a precursor or a large ligand, or was on Mo or a silicide.", "In all 26 whole reactions that were checked against tabulated enthalpies (of metal halides, carbonyls and RuO₄), all four methods put the way from the gaseous precursor to the film too far uphill, by a mean 1.6 to 1.9 eV a molecule (47% to 57% of the mean size). Their spread doesn't show this error, and how it's shared among the steps is unknown.", "A random 162 steps were searched again on PET-MAD alone, about three times as hard and from another seed. In rev-vdW-DF2 its top was over 0.1 eV lower (about 14% of a typical barrier) in 24, and that much higher in 11. Only 10 of the lower ones were converged saddles that lead to the products, and those were at most 0.5 eV lower.", "As a test of the program alone, VASP made r²SCAN+rVV10 single points on the same structures for 1099 steps of smaller fragments without spin. Its barriers differed from our DFT code's by a mean 0.004 eV (0.6% of their mean size), and by at most 0.03."], "outcome": "The top is a saddle that was converged on DFT's forces, with a negative curvature along its mode. DFT relaxations from its two sides gave the structures before and after it. Those could stop at 0.05 eV/Å, so either may be a shelf and no true minimum.", "top_above_the_reactants_eV": {"r²SCAN+rVV10": 0.61, "optB88-vdW": 0.64, "RPBE": 0.64}, "reaction_energy_eV": {"rev-vdW-DF2": -0.8, "r²SCAN+rVV10": -0.79, "optB88-vdW": -0.74, "RPBE": -0.69, "range": "0.11 eV, 15% of their mean size (0.06 eV without RPBE)", "signs": "agree"}, "rates": {"about": "By transition-state theory, at kT/h over the highest in free energy of the top and the two sides, with no tunnelling, diffusion or count of equivalent paths. Where two fragments meet, a constant is per site, and is to be multiplied by both coverages. The adsorbate's atoms vibrate harmonically on a rigid slab, with imaginary modes and those under 50 cm⁻¹ raised to that, which understates the entropy of what is loosely bound.", "°C": [200, 300, 400], "forward": {"rev-vdW-DF2_zero_point_change_to_the_top_eV": -0.09, "rev-vdW-DF2_prefactor_over_the_top_at_300_°C_per_s": "3.4e+13", "log10_rate_constant_per_s": {"rev-vdW-DF2": [7.4, 8.6, 9.4], "r²SCAN+rVV10": [8.0, 9.0, 9.7], "optB88-vdW": [7.6, 8.7, 9.5], "RPBE": [7.6, 8.7, 9.5], "range": [0.6, 0.4, 0.3], "range_without_RPBE": [0.6, 0.4, 0.3]}}, "backward": {"rev-vdW-DF2_zero_point_change_to_the_top_eV": -0.01, "rev-vdW-DF2_prefactor_over_the_top_at_300_°C_per_s": "3.2e+13", "log10_rate_constant_per_s": {"rev-vdW-DF2": [-1.9, 0.9, 2.8], "r²SCAN+rVV10": [-1.3, 1.3, 3.2], "optB88-vdW": [-1.1, 1.5, 3.3], "RPBE": [-0.6, 1.9, 3.7], "range": [1.3, 1.0, 0.9], "range_without_RPBE": [0.8, 0.6, 0.5]}}}, "in_rev-vdW-DF2": {"apart": {"Ru(C2H5)Cl(CO)3*": "Ru to 3 Al; C to 1 Al (×2); Cl to 1 Al", "RuCl(CO)3*": "Ru to 3 Al and 1 Ru; C to 4 Al and 1 Ru; O to 2 Al; Cl to 1 Al", "C2H5*": "C to 1 Al"}, "along_the_path": {"before": {"eV_against_the_top_on_the_structures_mesh": -0.55, "parting_Ru1–C2_Å": 2.21, "bonded": "Ru to 1 Al; O to 1 Al; Cl to 1 Al"}, "top": {"eV_against_the_top_on_the_structures_mesh": 0.0, "parting_Ru1–C2_Å": 2.48, "bonded": "Ru to 1 Al; C to 1 Al; O to 1 Al; Cl to 1 Al"}, "after": {"eV_against_the_top_on_the_structures_mesh": -0.92, "parting_Ru1–C2_Å": 3.69, "bonded": "Ru to 1 Al; C to 1 Al; O to 1 Al (×2); Cl to 1 Al"}}, "at_the_top": {"bonds_to_the_slab_Å": {"Ru1–Al(s)": [2.76], "C2–Al(s)": [2.15], "O14–Al(s)": [2.11], "Cl15–Al(s)": [2.34]}, "own_bonds_Å": {"Ru1–C2": 2.48, "C2–C5": 1.53, "Ru1–C9": 1.99, "C9–O10": 1.15, "Ru1–C11": 1.86, "C11–O12": 1.16, "Ru1–C13": 1.81, "C13–O14": 1.2, "Ru1–Cl15": 2.62}, "bader_charge_e": -1.87, "bader_charges_e": {"Ru1": 0.57, "C2": -0.66, "C5": 0.03, "C9": 0.93, "O10": -1.11, "C11": 0.94, "O12": -1.14, "C13": 0.67, "O14": -1.29, "Cl15": -0.76}, "work_function_eV": {"clean": 3.39, "with_it": 3.86}, "largest_move_of_a_slab_atom_Å": 0.3, "wavenumbers_cm-1": "284i 38 46 53 57 72 77 91 97 110 135 140 160 168 190 211 226 293 315 343 369 394 435 452 510 535 573 595 885 961 991 1119 1140 1352 1375 1412 1441 1715 1956 1994 2792 2821 2896 2947 2976", "structure_Å": "Ru1 0.00 0.00 2.80; C2 1.83 1.64 2.42; H3 2.91 1.55 2.14; H4 1.91 0.91 3.26; C5 1.51 3.02 2.99; H6 0.49 3.36 2.72; H7 1.56 3.04 4.10; H8 2.20 3.79 2.62; C9 -0.02 0.47 4.73; O10 0.00 0.40 5.88; C11 -1.43 -1.18 2.98; O12 -2.30 -1.93 3.10; C13 1.06 -1.40 2.34; O14 1.72 -2.38 2.13; Cl15 -1.90 1.77 2.43; Al(s) -0.24 -0.59 0.11; Al(s) 1.75 1.48 0.28; Al(s) 1.87 -2.69 0.05; Al(s) -2.32 1.54 0.14"}}, "notes": ["Whatever has over nine atoms other than H is in a wider cell than the rest. Each energy is taken against its own cell's clean slab."], "run_times": ["a search for a fragment's poses with the learned potential PET-MAD (141 atoms): 908 s on 16 vCPUs (AMD EPYC).", "a search for a step's saddles with the learned potential PET-MAD (141 atoms): 2,746 s on 16 vCPUs (Intel Xeon).", "rev-vdW-DF2 search for a saddle and its ends in our DFT code, with the learned potential PET-MAD choosing the steps, 2 runs (141 atoms): 1,779 to 4,607 s each on 16 vCPUs (AMD EPYC, Intel Xeon).", "rev-vdW-DF2 relaxation of a slab in our DFT code (126 atoms): 84 s on 16 vCPUs (AMD EPYC).", "rev-vdW-DF2 single point on a slab in our DFT code, with a search for lower electronic states, 3 runs (126 to 141 atoms): 52 to 471 s each on 16 vCPUs (AMD EPYC).", "r²SCAN+rVV10 single point on a slab in our DFT code, with a search for lower electronic states, 2 runs (126 to 141 atoms): 325 to 466 s each on 16 vCPUs (AMD EPYC, Intel Xeon).", "optB88-vdW single point on a slab in our DFT code, with a search for lower electronic states, 2 runs (126 to 141 atoms): 91 to 297 s each on 16 vCPUs (AMD EPYC, Intel Xeon).", "RPBE single point on a slab in our DFT code, with a search for lower electronic states, 2 runs (126 to 141 atoms): 63 to 153 s each on 16 vCPUs (AMD EPYC, Intel Xeon).", "searches for saddles and their ends with a learned potential, and not DFT (141 atoms): 49 s on one shared H100.", "rev-vdW-DF2 force constants of an adsorbate by finite differences in our DFT code, 3 runs (141 atoms): 767 to 1,846 s each on 16 vCPUs (AMD EPYC, Intel Xeon)."]}